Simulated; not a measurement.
{"formula": "Ba6PtRu2O12Cl2", "space_group": "P-3m1", "property": "orbital make-up of the electronic states", "method": {"name": "r²SCAN, with Löwdin's projections of the states", "program": "our DFT code", "known_error": "In our tests on 61 crystals, our DFT code and VASP agreed within 0.05 eV on a centre and 1 point on a share nine times in ten, but another choice of orbitals often changes a share by 10 to 60% of itself, and typically moves a centre by 0.1 eV, or by 0.3 for an early metal's d and 0.7 for a metal's p."}, "notes": ["Our DFT code projects the states on free atoms' orbitals, made orthogonal by Löwdin's method, and our own script averages over energy, so counts and shares are approximate.", "A shell's centre is the mean energy of the middle 80% of its filled states, over all its element's atoms, and its marks are the means around their 10% and 90% points. Its count includes its share of the bonds, so a formally empty shell has one too.", "What a shell has below the lowest energy that is counted, as in the 2s bands of N, O and F, is left out, so its count can be short.", "Energies are from the valence-band top, and states are counted down to −12 eV, or −17 for Ba 5p. A shell may have gaps between its marks, so its centre is a mean and needn't be a level. Weight in a distant band can pull a mark far out, and the centre too.", "The shares of the highest filled and the lowest empty state are means over any states that are degenerate with them. Those within 0.3 eV can differ, since a flatter band nearby can outweigh that state.", "The rest of the states lies in shells that aren't named, such as most elements' outer s, or in no orbital, as between the atoms. Most metals' empty p shells aren't projected on, so their neighbours' counts and shares take in part of that weight.", "The empty d shell of Ba is projected on for the shares, and not for the counts.", "The d shell of Ba is wide enough to take in part of the neighbours' states, so its weight in the filled states can be too high.", "These states are calculated without spin–orbit coupling, which would split Ba 5p and Pt 5d.", "The remaining notes are on the crystal's structure and ground state.", "The magnetic orders were compared without spin–orbit coupling, which is strong on Ru, and can change which is lowest.", "r²SCAN can choose the wrong magnetic order, or give one to a crystal that really has none."], "caution": "The crystal's structure or ground state is in some doubt; see the notes after the results.", "structure": {"cell": {"a": 5.825, "c": 15.143}, "sites": [["Ba", "2d", "1/3", "2/3", 0.081], ["Ba", "2d", "1/3", "2/3", 0.3644], ["Ba", "2d", "1/3", "2/3", 0.7863], ["Pt", "1a", 0, 0, 0], ["Ru", "2c", 0, 0, 0.1816], ["O", "6i", 0.1517, 0.8483, 0.9133], ["O", "6i", 0.1609, 0.8391, 0.2424], ["Cl", "2d", "1/3", "2/3", 0.5775]], "relaxed_in": "r²SCAN", "starting_structure": "a measured one from the Crystallography Open Database"}, "values": {"filled_shells": {"Ba 5p": {"electrons_per_atom": 5.9, "centre_eV": -11.82, "lower_mark_eV": -12.2, "upper_mark_eV": -10.8}, "Pt 5d": {"electrons_per_atom": 7.6, "centre_eV": -3.96, "lower_mark_eV": -6.4, "upper_mark_eV": -0.5}, "Ru 4d": {"electrons_per_atom": 5.6, "centre_eV": -4.15, "lower_mark_eV": -6.0, "upper_mark_eV": -0.2}, "O 2p": {"electrons_per_atom": 5.0, "centre_eV": -2.95, "lower_mark_eV": -5.6, "upper_mark_eV": -0.9}, "Cl 3p": {"electrons_per_atom": 5.8, "centre_eV": -3.32, "lower_mark_eV": -3.7, "upper_mark_eV": -3.0}}, "shares_within_0.3_eV_of_the_valence_band_top_percent": {"O 2p": 51, "Ru 4d": 35, "Pt 5d": 6, "Ba 5d": 4, "the rest": 3}, "shares_within_0.3_eV_of_the_conduction_band_bottom_percent": {"Ru 4d": 57, "O 2p": 32, "Ba 5d": 7, "Pt 5d": 1, "the rest": 3}, "shares_of_the_highest_filled_state_percent": {"O 2p": 53, "Ru 4d": 30, "Pt 5d": 11, "Ba 5d": 4, "the rest": 3}, "shares_of_the_lowest_empty_state_percent": {"Ru 4d": 55, "O 2p": 29, "Ba 5d": 9, "Pt 5d": 3, "the rest": 3}}, "ground_state": {"method": "r²SCAN", "program": "our DFT code", "energy_above_hull_meV_per_atom": 1, "magnetic_order": "antiferromagnetic"}, "notes_on_the_results": {"notes": ["The highest energy at which Ba 5p holds most of the states is −11.38 eV, and the next band begins 4.45 eV above that.", "The remaining notes are on the crystal's structure and ground state.", "A non-collinear magnetic order, of which none was calculated, is likely to be lower.", "Without a U, the gap in r²SCAN of a compound with moments on an open d shell can be several times too narrow."]}, "run_times": {"this_property": ["Our DFT code, r²SCAN single point with density of states, 2 runs (46 atoms, 75 k-points, 600-point k-mesh for the density of states, spin-polarised): 11 to 14 min each on 16 vCPUs (AMD EPYC).", "Of these, the runs added for the analysis of the shells (methods run: r²SCAN) used 3.7 vCPU-hours.", "Of these, the runs added for the analysis of the band edges (methods run: r²SCAN) used 3.0 vCPU-hours.", "A calculation may also rest on runs that weren't added for it."]}}